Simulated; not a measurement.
{"formula": "K2HgSnSe4", "space_group": "I-42m", "property": "orbital make-up of the electronic states", "method": {"name": "r²SCAN+rVV10, with Löwdin's projections of the states", "program": "our DFT code", "known_error": "In our tests on 61 crystals, our DFT code and VASP agreed within 0.05 eV on a centre and 1 point on a share nine times in ten, but another choice of orbitals often changes a share by 10 to 60% of itself, and typically moves a centre by 0.1 eV, or by 0.3 for an early metal's d and 0.7 for a metal's p."}, "notes": ["Our DFT code projects the states on free atoms' orbitals, made orthogonal by Löwdin's method, and our own script averages over energy, so counts and shares are approximate.", "A shell's centre is the mean energy of the middle 80% of its filled states, over all its element's atoms, and its marks are the means around their 10% and 90% points. Its count includes its share of the bonds, so a formally empty shell has one too.", "Energies are from the valence-band top, and states are counted down to −17 eV. A shell may have gaps between its marks, so its centre is a mean and needn't be a level. Weight in a distant band can pull a mark far out, and the centre too.", "The shares of the highest filled and the lowest empty state are means over any states that are degenerate with them. Those within 0.3 eV can differ, since a flatter band nearby can outweigh that state.", "The rest of the states lies in shells that aren't named, such as most elements' outer s, or in no orbital, as between the atoms. Most metals' empty p shells aren't projected on, so their neighbours' counts and shares take in part of that weight.", "These states are calculated without spin–orbit coupling, which would split Hg 5d, Se 4p and Sn 5p.", "The remaining notes are on the crystal's structure and ground state.", "The gap in r²SCAN+rVV10 is typically 20 to 30% too narrow, by our tests."], "structure": {"cell": {"a": 8.007, "c": 6.994}, "sites": [["K", "4c", 0, 0.5, 0], ["Hg", "2a", 0, 0, 0], ["Sn", "2b", 0, 0, 0.5], ["Se", "8i", 0.1743, 0.1743, 0.2685]], "relaxed_in": "r²SCAN+rVV10", "starting_structure": "a measured one from the Crystallography Open Database"}, "values": {"filled_shells": {"K 3p": {"electrons_per_atom": 6.0, "centre_eV": -13.23, "lower_mark_eV": -13.5, "upper_mark_eV": -12.9}, "Hg 5d": {"electrons_per_atom": 10.0, "centre_eV": -5.97, "lower_mark_eV": -6.3, "upper_mark_eV": -5.1}, "Sn 5s": {"electrons_per_atom": 1.3, "centre_eV": -7.52, "lower_mark_eV": -12.8, "upper_mark_eV": -5.5}, "Sn 5p": {"electrons_per_atom": 2.1, "centre_eV": null, "lower_mark_eV": null, "upper_mark_eV": -1.9}, "Se 4p": {"electrons_per_atom": 4.8, "centre_eV": -1.54, "lower_mark_eV": -4.4, "upper_mark_eV": -0.3}}, "shares_within_0.3_eV_of_the_valence_band_top_percent": {"Se 4p": 92, "Hg 5d": 4, "Sn 5p": 1, "the rest": 3}, "shares_within_0.3_eV_of_the_conduction_band_bottom_percent": {"Se 4p": 47, "Sn 5s": 20, "Sn 5p": 3, "the rest": 30}, "shares_of_the_highest_filled_state_percent": {"Se 4p": 95, "Hg 5d": 2, "the rest": 2}, "shares_of_the_lowest_empty_state_percent": {"Se 4p": 45, "Sn 5s": 18, "Sn 5p": 3, "the rest": 34}}, "ground_state": {"method": "r²SCAN+rVV10", "program": "our DFT code", "energy_above_hull_meV_per_atom": 0, "magnetic_order": "none"}, "notes_on_the_results": {"notes": ["Part of Sn 5p lies far down, among the s bands, which pull its lower mark down to −12.1 eV, and can pull its centre too, which comes out at −4.84 eV, so neither is given as a value.", "The highest energy at which K 3p holds most of the states is −12.95 eV, with no empty range between that and the next filled states."]}, "run_times": {"this_property": ["Our DFT code, r²SCAN+rVV10 single point with density of states (8 atoms, 5×5×5 k-mesh, 11×11×11 k-mesh for the density of states): 22 s on 16 vCPUs (AMD EPYC)."]}}